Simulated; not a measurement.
{"material": "R-3m PtCoO₂(0001) on Cmcm ZrSi₂(021)", "family": "joints between two conductors", "design": {"substrate": "ZrSi2", "film": "PtCoO2", "fit": 1}, "method": "One abrupt interface between two stoichiometric slabs in vacuum, at 0 K, with the film strained to the substrate. Indices are on the axes of each space group's standard setting. Each crystal was relaxed beforehand in r²SCAN+rVV10 in VASP. The learned potential PET-MAD ranked its faces and endings, and with D3 chose the arrangement, and but for magnetic metals and some other magnets set the film's thinning and inner displacements and each slab's far face, which DFT holds as they are. r²SCAN+rVV10 in our DFT code (PAW, 480 eV, dipole correction) relaxed up to 6 Å on each side of the interface, and the same atoms of each slab alone, for up to three pairs of endings. The values are those of the pair with the highest work of separation less the cost of its two cuts, which is the potential's less what the bare slabs gain in DFT.", "check_against_measurements": {"summary": "The works were compared with published values for 30 pairs. The 6 pairs of solid elements, whose values rest on estimated surface energies, were 0.27 J/m² off (root mean square), but the 24 of a metal on a carbide, nitride or boride, mostly measured as liquid drops and then raised by 28% (the median by which the solid metals' calculated surface energies exceed their liquids' measured surface tensions), were 1.3 J/m² too high on average, and their differences hardly beat predicting none (1.15 against 1.26 J/m²). The work functions of 41 faces, nearly all of elements, were 0.31 eV off, and 0.11 eV too low on average. Works between other compounds, and the distance, are unchecked. About a fifth of the library was added after this comparison: most of its magnets, ordered alloys and semimetals, every crystal of over 24 atoms, and those with Pr, Nd or a noble gas.", "properties": {"work of separation": {"bar": "missed, with an error in a change of 1.18 J/m², against a bar of 0.45 and 1.44 for predicting no change", "least_change_taken_as_resolved": "1.45 J/m²"}, "contact potential": {"bar": "missed, with an error in a change of 0.41 eV, against a bar of 0.30 and 0.82 for predicting no change", "least_change_taken_as_resolved": "0.45 eV"}}}, "warnings": ["Nothing tests how far the two crystals would react in time, or whether this interface could be grown. Other faces, endings or oxygen contents can give very different values."], "substrate": {"formula": "ZrSi2", "space_group": "Cmcm", "lattice_lengths_A": [3.682, 14.811, 3.664], "face": "(021)", "cells_in_the_ending": 1, "outer_planes_before_relaxing": "Si, Si at 0.3 Å, Zr₂ at 1.2 Å, Si at 2.0 Å", "on_the_relaxed_bare_face": "each element's outermost atom lies at a depth of 0.0 Å for Si and 1.1 Å for Zr", "bare_work_function_eV": 4.88}, "film": {"formula": "PtCoO2", "space_group": "R-3m", "lattice_lengths_A": [2.815, 2.815, 17.819], "face": "(0001)", "cells_in_the_ending": 1, "outer_planes_before_relaxing": "Pt, O at 2.0 Å, Co at 3.0 Å", "on_the_relaxed_bare_face": "each element's outermost atom lies at a depth of 0.0 Å for Pt, 2.1 Å for O and 3.0 Å for Co", "note": "The lattice lengths are the unstrained crystal's, and the bare levels the strained film's.", "bare_work_function_eV": 5.32}, "fit": "9 cells of PtCoO₂(0001) on 2 of ZrSi₂(021), with [41-50] along [100], in 60.8 Å² and 120 atoms; the film is strained by +0.9% and −2.4% in the plane and +0.5% along its normal", "values": {"work_of_separation_J_per_m2": 5.83, "shortest_distance_across_A": 2.19, "contact_potential_eV": 0.44}, "standard_errors": {}, "definitions": {"work_of_separation_J_per_m2": "The energy to part the interface into two relaxed slabs, with the film still strained.", "shortest_distance_across_A": "The shortest distance between an atom of the substrate and one of the film.", "contact_potential_eV": "The film's work function less the substrate's, on the bare faces that join."}, "search": ["the learned potential PET-MAD, with D3's dispersion, relaxed 32 placings of 2 pairs of endings, and has a work of separation of 5.73 J/m² for this one", "ZrSi₂ ends, before relaxing and in one cell of its face, in Si, Si at 0.3 Å, Zr₂ at 1.2 Å, Si at 2.0 Å", "PtCoO₂ ends, before relaxing and in one cell of its face, in Pt, O at 2.0 Å, Co at 3.0 Å"], "other_endings": [], "bonding": "shortest distance across 2.19 Å (Pt–Si, the film's atom first); contacts within 1.17 times their covalent radii and 0.7 Å of both atoms' shortest: Pt–Si 19.7 per nm² at 2.19–2.78 Å, Pt–Zr 4.9 per nm² at 2.75–2.96 Å", "structure": {"cell_A": [[-7.364, 0.0, 0.0], [1.841, -8.262, 0.0], [0.0, 0.0, 38.4]], "symbols": "Si Si Zr Zr Si Si Si Si Zr Zr Si Si Si Si Zr Zr Si Si Si Si Zr Zr Si Si Si Si Zr Zr Si Si Si Si Zr Zr Si Si Si Si Zr Zr Si Si Si Si Zr Zr Si Si O Co O Pt O Co O Pt O Co O Pt O Co O Pt O Co O Pt O Co O Pt O Co O Pt O Co O Pt O Co O Pt O Co O Pt O Co O Pt O Co O Pt O Co O Pt O Co O Pt O Co O Pt O Co O Pt O Co O Pt O Co O Pt", "substrate_atoms": 48, "positions_from_the_learned_potential_A": [[0.0, -3.34, 7.43], [0.0, -7.18, 7.9], [-5.52, -1.56, 8.5], [-5.52, -5.12, 8.66], [-5.52, -7.87, 9.37], [0.0, -3.14, 9.75], [-0.0, -5.35, 10.68], [-5.52, -0.49, 11.1], [-5.52, -3.21, 11.76], [-5.52, -6.83, 12.03], [0.0, -1.29, 12.7], [0.0, -4.73, 13.04], [-0.0, -6.92, 14.0], [-5.52, -2.1, 14.34], [-5.52, -4.84, 15.02], [-0.0, -0.18, 15.29], [0.01, -2.92, 15.97], [0.01, -6.32, 16.35], [-5.56, -0.25, 17.26], [-5.51, -3.73, 17.59], [-5.49, -6.46, 18.36], [-0.02, -1.88, 18.6], [0.03, -4.56, 19.07], [0.0, -8.2, 19.49], [-3.68, -3.34, 7.43], [-3.68, -7.18, 7.9], [-1.84, -1.56, 8.5], [-1.84, -5.12, 8.66], [-1.84, -7.87, 9.37], [-3.68, -3.14, 9.75], [-3.68, -5.35, 10.68], [-1.84, -0.49, 11.1], [-1.84, -3.21, 11.76], [-1.84, -6.83, 12.03], [-3.68, -1.29, 12.7], [-3.68, -4.73, 13.04], [-3.68, -6.92, 14.0], [-1.84, -2.1, 14.34], [-1.84, -4.84, 15.01], [-3.69, -0.17, 15.29], [-3.67, -2.91, 15.93], [-3.68, -6.31, 16.34], [-1.82, -0.28, 17.26], [-1.85, -3.74, 17.54], [-1.84, -6.49, 18.32], [-3.71, -1.84, 18.52], [-3.59, -4.45, 19.22], [-5.52, -0.01, 19.53], [-2.7, -1.18, 30.97], [-1.94, -8.22, 30.09], [-3.02, -7.01, 29.09], [-3.02, -7.01, 27.12], [-3.02, -7.01, 25.12], [-2.67, -1.21, 24.16], [-1.9, -8.26, 23.16], [-3.69, -0.0, 20.96], [-2.09, -3.93, 30.97], [-3.17, -2.72, 30.09], [-4.25, -1.5, 29.09], [-4.25, -1.5, 27.12], [-4.25, -1.5, 25.12], [-2.06, -3.96, 24.15], [-3.13, -2.74, 23.19], [-3.13, -2.82, 20.99], [-4.75, -3.02, 30.97], [-5.83, -1.8, 30.09], [-6.91, -0.58, 29.09], [-6.91, -0.58, 27.12], [-6.9, -0.58, 25.13], [-4.71, -3.04, 24.14], [-5.79, -1.84, 23.19], [-5.74, -1.84, 20.96], [-0.04, -2.1, 30.97], [-1.12, -0.88, 30.09], [-0.36, -7.93, 29.09], [-0.37, -7.93, 27.12], [-0.37, -7.92, 25.12], [-0.0, -2.13, 24.17], [-1.08, -0.92, 23.25], [-1.0, -1.04, 21.18], [-1.47, -6.69, 30.97], [-2.56, -5.47, 30.09], [-3.63, -4.26, 29.09], [-3.64, -4.26, 27.12], [-3.64, -4.25, 25.12], [-1.44, -6.71, 24.13], [-2.52, -5.5, 23.18], [-2.54, -5.52, 21.0], [-4.13, -5.77, 30.97], [-5.22, -4.55, 30.09], [-6.29, -3.34, 29.09], [-6.3, -3.34, 27.12], [-6.29, -3.35, 25.12], [-4.1, -5.78, 24.15], [-5.19, -4.57, 23.18], [-5.19, -4.61, 20.93], [0.57, -4.85, 30.97], [-0.51, -3.63, 30.09], [-1.59, -2.42, 29.09], [-1.59, -2.42, 27.12], [-1.59, -2.42, 25.13], [0.6, -4.88, 24.14], [-0.49, -3.65, 23.2], [-0.43, -3.6, 21.06], [-5.36, -0.26, 30.97], [-4.6, -7.31, 30.09], [-5.68, -6.09, 29.09], [-5.68, -6.09, 27.12], [-5.69, -6.08, 25.12], [-5.33, -0.29, 24.14], [-4.59, -7.32, 23.22], [-4.74, -7.24, 21.15], [1.19, -7.61, 30.97], [0.1, -6.39, 30.09], [-0.97, -5.17, 29.09], [-0.98, -5.18, 27.12], [-0.98, -5.18, 25.12], [1.21, -7.62, 24.17], [0.13, -6.41, 23.16], [0.07, -6.29, 20.82]], "relaxed_positions_A": [[0.0, -3.34, 7.43], [0.0, -7.18, 7.9], [-5.52, -1.56, 8.5], [-5.52, -5.12, 8.66], [-5.52, -7.87, 9.37], [0.0, -3.14, 9.75], [-0.0, -5.35, 10.68], [-5.52, -0.49, 11.1], [-5.52, -3.21, 11.76], [-5.52, -6.83, 12.03], [0.0, -1.29, 12.7], [0.0, -4.73, 13.04], [0.0, -6.92, 14.0], [-5.52, -2.1, 14.34], [-5.52, -4.83, 15.04], [-0.0, -0.17, 15.29], [0.0, -2.92, 15.97], [0.01, -6.33, 16.36], [-5.55, -0.26, 17.29], [-5.5, -3.73, 17.61], [-5.46, -6.45, 18.41], [-0.03, -1.84, 18.63], [0.08, -4.55, 19.15], [0.01, -8.15, 19.55], [-3.68, -3.34, 7.43], [-3.68, -7.18, 7.9], [-1.84, -1.56, 8.5], [-1.84, -5.12, 8.66], [-1.84, -7.87, 9.37], [-3.68, -3.14, 9.75], [-3.68, -5.35, 10.68], [-1.84, -0.49, 11.1], [-1.84, -3.21, 11.76], [-1.84, -6.83, 12.03], [-3.68, -1.29, 12.7], [-3.68, -4.73, 13.04], [-3.68, -6.92, 14.0], [-1.84, -2.1, 14.34], [-1.83, -4.84, 15.02], [-3.69, -0.16, 15.3], [-3.67, -2.91, 15.94], [-3.67, -6.33, 16.34], [-1.84, -0.27, 17.3], [-1.83, -3.76, 17.59], [-1.85, -6.47, 18.35], [-3.71, -1.83, 18.56], [-3.58, -4.42, 19.29], [-5.5, 0.01, 19.58], [-2.71, -1.18, 31.05], [-1.95, -8.22, 30.17], [-3.03, -7.01, 29.16], [-3.04, -7.01, 27.19], [-3.04, -7.01, 25.18], [-2.69, -1.21, 24.22], [-1.92, -8.25, 23.21], [-3.68, -0.0, 21.04], [-2.1, -3.93, 31.05], [-3.18, -2.71, 30.17], [-4.26, -1.5, 29.16], [-4.26, -1.5, 27.19], [-4.27, -1.5, 25.18], [-2.08, -3.96, 24.21], [-3.15, -2.74, 23.24], [-3.18, -2.84, 21.06], [-4.76, -3.01, 31.05], [-5.84, -1.8, 30.17], [-6.92, -0.58, 29.16], [-6.92, -0.58, 27.19], [-6.92, -0.58, 25.19], [-4.73, -3.04, 24.2], [-5.81, -1.84, 23.23], [-5.75, -1.79, 21.04], [-0.05, -2.1, 31.05], [-1.14, -0.88, 30.17], [-0.37, -7.93, 29.16], [-0.38, -7.93, 27.19], [-0.39, -7.92, 25.19], [-0.02, -2.13, 24.23], [-1.1, -0.92, 23.3], [-1.03, -1.04, 21.23], [-1.48, -6.69, 31.05], [-2.57, -5.47, 30.17], [-3.65, -4.25, 29.16], [-3.65, -4.25, 27.19], [-3.65, -4.25, 25.18], [-1.46, -6.71, 24.19], [-2.54, -5.5, 23.23], [-2.54, -5.5, 21.06], [-4.14, -5.77, 31.05], [-5.23, -4.55, 30.17], [-6.3, -3.34, 29.16], [-6.31, -3.34, 27.19], [-6.31, -3.35, 25.19], [-4.12, -5.78, 24.21], [-5.21, -4.57, 23.22], [-5.21, -4.62, 21.01], [0.56, -4.85, 31.05], [-0.52, -3.63, 30.17], [-1.6, -2.42, 29.16], [-1.6, -2.42, 27.19], [-1.61, -2.42, 25.19], [0.58, -4.88, 24.2], [-0.5, -3.65, 23.25], [-0.43, -3.59, 21.12], [-5.37, -0.26, 31.05], [-4.61, -7.3, 30.17], [-5.69, -6.09, 29.16], [-5.7, -6.09, 27.19], [-5.7, -6.08, 25.18], [-5.35, -0.29, 24.2], [-4.6, -7.32, 23.28], [-4.74, -7.25, 21.2], [1.18, -7.6, 31.05], [0.09, -6.39, 30.17], [-0.99, -5.17, 29.16], [-0.99, -5.17, 27.19], [-1.0, -5.18, 25.18], [1.19, -7.62, 24.22], [0.11, -6.41, 23.2], [0.06, -6.3, 20.92]], "largest_force_eV_per_A": 0.019}, "run_times": ["structure search with the learned potential PET-MAD and D3 (120 atoms): 162 s on 16 vCPUs (AMD EPYC).", "r²SCAN+rVV10 relaxation of a slab in our DFT code, 3 runs (48 to 120 atoms): 35 to 337 s each on 16 vCPUs (AMD EPYC, Intel Xeon).", "r²SCAN+rVV10 single point of a slab in our DFT code, 3 runs (48 to 120 atoms): 50 to 250 s each on 16 vCPUs (Intel Xeon)."]}